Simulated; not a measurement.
{"formula": "NbNiAs", "space_group": "Pnma", "property": "plasma frequency and Fermi velocity", "method": {"name": "r²SCAN", "program": "The DFT code and BoltzTraP2 26.3.1", "known_error": "In our tests on 28 metals, its plasma frequencies missed the measured ones by 13% in the median and were mostly too high, most of all in the magnets Fe and FeSn, at 1.7 and 2.6 times the measured."}, "notes": ["BoltzTraP2 interpolated the bands from 10335 irreducible k-points. The sums over the Fermi surface are at 300 K, without spin–orbit coupling. The plasma frequency is Drude's, unscreened. All electrons are taken to have one mean free path λ, which isn't calculated. Correlations that make electrons heavier are left out."], "structure": {"cell": {"a": 6.315, "b": 3.699, "c": 7.258}, "sites": [["Nb", "4c", 0.0166, 0.25, 0.1637], ["Ni", "4c", 0.1615, 0.25, 0.575], ["As", "4c", 0.2903, 0.25, 0.8814]], "relaxed_in": "r²SCAN", "starting_structure": "a calculated one from the Materials Project"}, "values": {"plasma_frequency_eV": 2.1, "rms_fermi_velocity_1e5_m_per_s": 4.2, "resistivity_times_mean_free_path_1e-16_ohm_m2": 48.1, "lowest_plasma_frequency_eV": 1.96, "highest_plasma_frequency_eV": 2.16, "resistivity_times_mean_free_path_along_best_axis_1e-16_ohm_m2": 45.9, "resistivity_times_mean_free_path_along_worst_axis_1e-16_ohm_m2": 51.8}, "ground_state": {"method": "r²SCAN", "program": "dft", "energy_above_hull_meV_per_atom": 0, "magnetic_order": "none"}, "notes_on_the_results": {"notes": ["The plasma frequency is 2.16 eV along a, 2.16 along c and 1.96 along b, with a root mean square of 2.10.", "The resistivity times λ is 45.9 × 10⁻¹⁶ Ω m² along c, 47.1 along a and 51.8 along b, with a harmonic mean of 48.1."]}, "run_times": {"this_property": ["r²SCAN single point with band energies, 23 runs (12 atoms, 270 k-points): from 9 s (bands at 90 k-points) to 2.2 min (bands at 940 k-points) on 16 vCPUs, summing to 18 min.", "BoltzTraP2, band interpolation and Boltzmann transport, 4 runs (12 atoms): from 2 s (7 bands, 90 irreducible k-points) to 9 s (8 bands, 1,400 irreducible k-points) on 4 vCPUs (AMD EPYC), summing to 17 s.", "BoltzTraP2, band interpolation and Boltzmann transport, 2 runs (12 atoms, 8 bands): 77 s (3,762 irreducible k-points) and 6.0 min (10,335 irreducible k-points) on 32 vCPUs (AMD EPYC).", "Together these used 8.6 vCPU-hours."]}}